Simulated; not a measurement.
{"formula": "In(NO3)3", "space_group": "Cc", "property": "electric field gradients and quadrupole couplings", "method": {"name": "r²SCAN", "program": "dft", "known_error": "In our tests on 74 crystals, 83 quadrupole couplings of various elements lay typically 10% from the measured ones, and within 25% four times in five, though small ones can be far off."}, "notes": ["The gradients are for atoms at rest. Vzz is the tensor's principal value of largest size. A coupling is the size of eQVzz/h, for the isotope's tabulated quadrupole moment Q (Stone, IAEA, INDC(NDS)-0833, 2021). A site's number counts its element's sites in the structure's order.", "Spin–orbit coupling is left out, which can move the gradients at and beside In. In our tests it moved some heavy elements' by next to nothing, and Bi's in Bi₂Se₃ by over half.", "The remaining notes are on the crystal's structure and ground state.", "The gap in r²SCAN is typically 20 to 30% too narrow, by our tests."], "caution": "Some of these results are doubtful; see the notes after them.", "structure": {"cell": {"a": 13.713, "b": 7.641, "c": 8.842, "beta": 122.23}, "sites": [["In", "4a", 0, 0.2292, 0], ["N", "4a", 0.0294, 0.4918, 0.7616], ["N", "4a", 0.2309, 0.162, 0.1845], ["N", "4a", 0.4321, 0.4388, 0.6996], ["O", "4a", 0.0424, 0.3321, 0.8116], ["O", "4a", 0.0559, 0.3864, 0.3635], ["O", "4a", 0.1615, 0.0593, 0.0649], ["O", "4a", 0.1908, 0.2958, 0.2156], ["O", "4a", 0.3361, 0.1312, 0.2678], ["O", "4a", 0.3648, 0.3312, 0.5858], ["O", "4a", 0.4074, 0.5103, 0.8023], ["O", "4a", 0.4879, 0.0118, 0.5952], ["O", "4a", 0.5246, 0.4723, 0.7075]], "relaxed_in": "r²SCAN", "starting_structure": "a calculated one from the Alexandria database"}, "values": {"sites": {"In": {"Vzz_1e21_V_per_m2": 3.04, "asymmetry": 0.34, "Vzz_axis": "towards a neighbouring O", "isotope": "115In", "quadrupole_coupling_size_MHz": 56.7, "highest_NQR_line_MHz": 9.36}, "N1": {"Vzz_1e21_V_per_m2": 1.05, "asymmetry": 0.68, "isotope": "14N", "quadrupole_coupling_size_MHz": 0.518, "highest_NQR_line_MHz": 0.476}, "N2": {"Vzz_1e21_V_per_m2": 0.61, "asymmetry": 0.99, "isotope": "14N", "quadrupole_coupling_size_MHz": 0.304, "highest_NQR_line_MHz": 0.303}, "N3": {"Vzz_1e21_V_per_m2": 0.78, "asymmetry": 0.62, "isotope": "14N", "quadrupole_coupling_size_MHz": 0.387, "highest_NQR_line_MHz": 0.35}, "O1": {"Vzz_1e21_V_per_m2": 22.8, "asymmetry": 0.59, "isotope": "17O", "quadrupole_coupling_size_MHz": 14.1, "highest_NQR_line_MHz": 4.0}, "O2": {"Vzz_1e21_V_per_m2": -21.6, "asymmetry": 0.77, "isotope": "17O", "quadrupole_coupling_size_MHz": 13.4, "highest_NQR_line_MHz": 3.68}, "O3": {"Vzz_1e21_V_per_m2": 21.1, "asymmetry": 0.61, "isotope": "17O", "quadrupole_coupling_size_MHz": 13.1, "highest_NQR_line_MHz": 3.69}, "O4": {"Vzz_1e21_V_per_m2": 21.3, "asymmetry": 0.56, "isotope": "17O", "quadrupole_coupling_size_MHz": 13.2, "highest_NQR_line_MHz": 3.74}, "O5": {"Vzz_1e21_V_per_m2": 21.8, "asymmetry": 0.64, "isotope": "17O", "quadrupole_coupling_size_MHz": 13.5, "highest_NQR_line_MHz": 3.8}, "O6": {"Vzz_1e21_V_per_m2": 20.8, "asymmetry": 0.68, "isotope": "17O", "quadrupole_coupling_size_MHz": 12.9, "highest_NQR_line_MHz": 3.59}, "O7": {"Vzz_1e21_V_per_m2": 22.1, "asymmetry": 0.56, "isotope": "17O", "quadrupole_coupling_size_MHz": 13.7, "highest_NQR_line_MHz": 3.9}, "O8": {"Vzz_1e21_V_per_m2": 21.8, "asymmetry": 0.43, "isotope": "17O", "quadrupole_coupling_size_MHz": 13.5, "highest_NQR_line_MHz": 3.91}, "O9": {"Vzz_1e21_V_per_m2": 21.2, "asymmetry": 0.51, "isotope": "17O", "quadrupole_coupling_size_MHz": 13.1, "highest_NQR_line_MHz": 3.76}}}, "ground_state": {"method": "r²SCAN", "program": "dft", "energy_above_hull_meV_per_atom": 0, "magnetic_order": "none"}, "notes_on_the_results": {"notes": ["By Löwdin's projections, In's p orbital along the axis of Vzz holds 0.36 electrons, and the two across it 0.36 each on average. These counts move charge from anions to cations, so they compare only between sites with like neighbours, and to about 0.03 electron. In our tests an imbalance of under 0.2 electron followed the gradient poorly.", "Where the asymmetry is near 1, Vzz's sign and axis say little.", "The remaining notes are on the crystal's structure and ground state.", "The crystal's relaxation moved far from the starting structure."]}, "run_times": {"this_property": ["r²SCAN single point with electric field gradients (26 atoms, 120 k-points): 15 s on 16 vCPUs (AMD EPYC).", "r²SCAN single point (26 atoms, 120 k-points): 20 s on 16 vCPUs (AMD EPYC).", "Together these used 9.3 vCPU-minutes."]}}